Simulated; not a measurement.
{"material": "amorphous Zr₈₃Si₁₇ oxide", "family": "amorphous high-κ oxides", "design": {"base": "Zr", "second": "Si", "second_percent": 17, "third": null, "third_percent": 0, "fourth": null, "fourth_percent": 0, "nitrogen": 0}, "nominal_atomic_percent": {"O": 66.67, "Si": 5.67, "Zr": 27.67}, "method": "One cell of this glass, which learned potentials quenched from the melt and DFT then relaxed. One cell's values scatter about the glass's. Springs kept the hot anions from pairing. So fast a quench leaves more disorder than a real glass has, and the composition may really crystallise or unmix. VASP then calculated the cells in r²SCAN+rVV10 at one k-point, without spin. A cell counts as relaxed if no force is over 0.15 eV/Å. A learned potential proposes how the ions follow a strain or a field, and directions in which it slides are pinned. That can leave one cell's modulus a fifth too high. The moduli are Voigt's averages, an upper bound. Neighbours are counted within 1.32 times the cation's usual distance to its three nearest anions, and their means are over the cations. The mean bond length averages each kind of bond's median. The formation energy is from the elements' crystals and molecules, whose runs had their own cutoff and k-meshes, with no correction. The electrons' responses are plain r²SCAN's. The spectrum is of independent electrons on a finer mesh, with the empty bands raised by HSE06's shift. Tauc's line is fitted where α is 30,000 to 200,000 per cm, and no gap is given where it ends well below the cells' lowest transitions. The index is at 633 nm, from ε∞ in a finite field, with that spectrum's dispersion.", "check_against_measurements": {"summary": "Against measurements on dense films and bulk glasses of oxides and oxynitrides, this method's mean error, and its root-mean-square error in a change, were: density 1% low and 5% (45 cases); Young's modulus 18% low and 21% (29 cases); index 1% high and 3% (34 cases); dielectric constant κ 3% low and 37% (76 cases); Tauc gap 13% low and 23% (31 cases, and 1 with no value). Over amorphous materials of all sorts, they were 1% high and 2% for 50 bond lengths, and 1% high and 13% for 53 coordination numbers. No formation energy or thermal conductivity was compared.", "properties": {"density": {"bar": "met", "least_change_taken_as_resolved": "12%"}, "Young's modulus": {"bar": "missed, with an error in a change of 21% (23% among films), against a bar of 11% and 64% for predicting no change", "least_change_taken_as_resolved": "26%"}, "refractive index": {"bar": "missed, with an error in a change of 4.1% among films, against a bar of 3.5% and 19% for predicting no change", "least_change_taken_as_resolved": "7%"}, "dielectric constant κ": {"bar": "missed, with an error in a change of 37% (45% among films), against a bar of 15% and 90% for predicting no change", "least_change_taken_as_resolved": "57%"}, "Tauc gap": {"bar": "missed, with an error in a change of 23%, against a bar of 9% and 39% for predicting no change", "least_change_taken_as_resolved": "26%"}, "mean bond length": {"bar": "missed, with an error in a change of 2.7% among films, against a bar of 2% and 22% for predicting no change", "least_change_taken_as_resolved": "4%"}, "mean coordination number": {"bar": "missed, with an error in a change of 13% (15% among films), against a bar of 10% and 69% for predicting no change", "least_change_taken_as_resolved": "17%"}}}, "known_limit": "In the comparison with measurements, five of nine films with much La or Zr had a calculated κ of 1.6 to 1.8 times the measured one, though two of LaLuO₃ had a third too little. So a rise in κ that comes from adding either may not be real.", "atoms_in_the_cell": {"O": 68, "Si": 6, "Zr": 28}, "density_g_per_cm3": 5.048, "youngs_modulus_gpa": 131.848, "mean_coordination": 6.176, "mean_bond_length_angstrom": 2.083, "formation_energy_ev_per_atom": -3.531, "bulk_modulus_gpa": 119.586, "shear_modulus_gpa": 50.085, "failures": [], "structure_from_the_learned_potential": {"cubic_cell_side_angstrom": 10.82, "positions_angstrom": {"O": [[1.489, 0.112, 3.586], [0.189, 0.571, 8.23], [9.04, 8.072, 5.221], [1.042, 9.555, 9.693], [2.108, 5.088, 2.77], [5.115, 5.614, 2.902], [8.217, 4.181, 0.46], [8.803, 2.197, 2.195], [8.368, 3.654, 6.134], [10.057, 5.716, 6.504], [5.945, 1.465, 0.072], [4.76, 2.88, 2.036], [4.101, 6.453, 6.303], [0.404, 5.44, 9.032], [7.176, 8.77, 1.549], [7.074, 9.862, 4.322], [5.548, 9.699, 10.058], [0.559, 7.844, 7.659], [10.368, 1.616, 5.862], [3.426, 0.615, 0.26], [2.862, 4.633, 0.244], [2.3, 9.356, 1.735], [5.262, 8.732, 6.832], [5.146, 2.063, 6.165], [1.141, 8.333, 3.961], [8.048, 9.813, 6.968], [9.538, 9.977, 3.416], [9.511, 6.221, 10.656], [8.518, 4.821, 8.497], [6.499, 6.77, 0.117], [5.002, 5.805, 8.877], [6.865, 3.414, 3.506], [2.604, 3.436, 6.588], [7.401, 7.498, 8.487], [4.476, 0.192, 4.343], [7.871, 1.376, 5.263], [10.677, 0.023, 1.035], [0.095, 9.733, 6.049], [3.04, 2.721, 4.074], [10.807, 3.236, 7.952], [6.247, 3.802, 7.904], [2.721, 5.353, 8.226], [4.977, 9.384, 2.637], [8.745, 1.633, 8.077], [5.713, 3.935, 0.015], [2.754, 8.786, 6.061], [6.286, 1.042, 2.8], [1.573, 5.967, 5.462], [3.242, 8.01, 8.503], [1.956, 2.64, 1.359], [7.842, 10.736, 10.016], [8.999, 4.825, 3.732], [9.917, 7.557, 2.271], [6.555, 7.448, 4.366], [3.208, 10.59, 8.609], [4.977, 4.454, 5.123], [3.665, 7.497, 3.569], [9.414, 8.839, 10.185], [7.398, 5.967, 6.251], [1.619, 7.219, 10.744], [3.797, 2.806, 8.937], [0.154, 4.34, 1.106], [2.239, 0.695, 6.43], [4.125, 7.74, 0.437], [10.155, 2.142, 10.476], [0.1, 2.624, 3.593], [7.511, 6.36, 2.427], [5.896, 0.891, 8.325]], "Si": [[10.238, 1.806, 7.485], [3.865, 7.946, 6.96], [6.267, 0.321, 9.807], [1.802, 4.284, 1.442], [8.617, 5.088, 6.87], [5.824, 10.496, 3.493]], "Zr": [[1.56, 1.671, 4.779], [6.811, 2.767, 1.447], [8.946, 2.837, 4.191], [10.772, 1.956, 1.612], [4.396, 4.525, 7.28], [8.141, 8.331, 3.246], [7.042, 2.137, 7.039], [3.155, 9.589, 10.557], [3.363, 5.682, 4.247], [1.181, 4.807, 7.148], [0.196, 7.62, 5.653], [6.759, 5.407, 4.211], [6.723, 5.183, 9.68], [3.804, 1.376, 7.581], [9.961, 0.007, 9.947], [9.281, 5.655, 1.796], [0.344, 9.24, 2.377], [9.948, 4.181, 9.877], [5.438, 7.398, 1.956], [7.109, 8.109, 6.53], [9.082, 10.426, 5.423], [0.059, 7.447, 9.629], [1.55, 9.796, 7.6], [3.062, 9.411, 3.718], [3.93, 2.559, 0.211], [4.963, 2.393, 4.04], [7.343, 8.503, 10.227], [3.275, 6.351, 9.936]]}}, "structure_relaxed_by_dft": {"cubic_cell_side_angstrom": 10.782, "positions_angstrom": {"O": [[1.512, 0.166, 3.557], [0.213, 0.571, 8.193], [8.992, 8.042, 5.198], [1.024, 9.505, 9.652], [2.059, 5.138, 2.744], [5.084, 5.567, 2.878], [8.193, 4.143, 0.437], [8.786, 2.195, 2.179], [8.343, 3.63, 6.122], [10.029, 5.698, 6.475], [5.913, 1.459, 0.059], [4.743, 2.855, 2.029], [4.106, 6.419, 6.279], [0.426, 5.407, 9.025], [7.136, 8.763, 1.55], [7.06, 9.825, 4.321], [5.501, 9.652, 10.03], [0.564, 7.786, 7.623], [10.32, 1.594, 5.833], [3.385, 0.624, 0.255], [2.852, 4.613, 0.239], [2.302, 9.314, 1.734], [5.25, 8.716, 6.82], [5.108, 2.137, 6.177], [1.136, 8.321, 3.938], [8.046, 9.792, 6.947], [9.516, 9.933, 3.384], [9.451, 6.193, 10.608], [8.505, 4.814, 8.465], [6.468, 6.741, 0.134], [5.004, 5.793, 8.833], [6.846, 3.399, 3.495], [2.543, 3.363, 6.56], [7.39, 7.464, 8.459], [4.484, 0.235, 4.37], [7.82, 1.371, 5.243], [10.635, 0.007, 1.025], [0.096, 9.678, 6.024], [3.039, 2.825, 4.045], [10.753, 3.23, 7.921], [6.262, 3.789, 7.907], [2.741, 5.307, 8.195], [4.94, 9.377, 2.651], [8.722, 1.608, 8.078], [5.685, 3.921, 0.026], [2.749, 8.744, 6.025], [6.287, 1.042, 2.786], [1.584, 5.944, 5.445], [3.223, 7.975, 8.465], [1.953, 2.646, 1.383], [7.799, 10.682, 9.968], [8.952, 4.823, 3.741], [9.883, 7.506, 2.247], [6.499, 7.431, 4.333], [3.187, 10.55, 8.574], [4.979, 4.442, 5.111], [3.651, 7.471, 3.557], [9.375, 8.803, 10.167], [7.371, 5.949, 6.222], [1.609, 7.187, 10.716], [3.796, 2.806, 8.891], [0.14, 4.322, 1.093], [2.231, 0.661, 6.366], [4.106, 7.709, 0.45], [10.161, 2.116, 10.437], [0.1, 2.642, 3.587], [7.47, 6.341, 2.414], [5.861, 0.867, 8.28]], "Si": [[10.206, 1.794, 7.455], [3.861, 7.908, 6.929], [6.226, 0.308, 9.766], [1.782, 4.291, 1.438], [8.589, 5.071, 6.843], [5.812, 10.474, 3.497]], "Zr": [[1.58, 1.733, 4.761], [6.791, 2.744, 1.434], [8.908, 2.833, 4.182], [10.756, 1.924, 1.621], [4.413, 4.476, 7.262], [8.11, 8.297, 3.226], [7.016, 2.109, 7.022], [3.146, 9.555, 10.524], [3.347, 5.638, 4.232], [1.182, 4.793, 7.137], [0.194, 7.579, 5.617], [6.738, 5.39, 4.195], [6.715, 5.166, 9.659], [3.756, 1.37, 7.535], [9.913, 0.011, 9.893], [9.23, 5.619, 1.775], [0.347, 9.176, 2.32], [9.914, 4.14, 9.837], [5.392, 7.375, 1.991], [7.095, 8.085, 6.516], [9.068, 10.393, 5.386], [0.05, 7.419, 9.593], [1.547, 9.746, 7.569], [3.039, 9.393, 3.735], [3.902, 2.565, 0.208], [4.954, 2.407, 4.028], [7.307, 8.467, 10.216], [3.279, 6.328, 9.902]]}}, "run_times": ["melt and quench on the learned potential PET-MAD-S 1.6 (with VASP's single points, to correct its pressure), 6 runs (99 to 102 atoms): 5,682 to 7,324 s each on 4 vCPUs (AMD EPYC).", "r²SCAN+rVV10 relaxation in VASP, 6 runs (99 to 102 atoms): 228 to 685 s each on 16 vCPUs (AMD EPYC, Intel Xeon).", "r²SCAN response to a field in VASP, 4 runs (99 to 102 atoms): 1,128 to 1,693 s each on 16 vCPUs (AMD EPYC, Intel Xeon).", "r²SCAN+rVV10 force constants in VASP, 4 runs (99 to 102 atoms): 540 to 758 s each on 16 vCPUs (AMD EPYC, Intel Xeon).", "r²SCAN+rVV10 elastic constants in VASP, 6 runs (99 to 102 atoms): 747 to 1,381 s each on 16 vCPUs (AMD EPYC, Intel Xeon).", "HSE06 levels in VASP, 4 runs (99 to 102 atoms): 187 to 263 s each on 16 vCPUs (AMD EPYC, Intel Xeon).", "r²SCAN optical spectrum in VASP, 4 runs (99 to 102 atoms): 597 to 912 s each on 16 vCPUs (AMD EPYC)."]}